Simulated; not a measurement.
{"formula": "TiAl14", "space_group": "P4_2/mnm", "property": "Bader charges", "method": {"name": "r²SCAN, with Bader's analysis of the density", "program": "our DFT code", "known_error": "In our tests on over 100 crystals, our DFT code's and VASP's mean charges of an element differed by 0.01 e in the median, and by about 0.3 e at most, in perchlorates, where our DFT code's match a calculation with all the electrons."}, "notes": ["Sites are numbered by element in the order of the structure's list, and are given only where an element's atoms differ by 0.05 e or more.", "A Bader charge is not an oxidation state: in a salt it's usually smaller, and in an alloy it also counts how the atoms share the space.", "Our own script averages the atoms' charges, and gives any maximum of the density on a bond between two like atoms of a non-metal or metalloid to those atoms.", "Electrons between the atoms, as in an electride, count as an atom's unless the density has a maximum there."], "values": {"mean_charges_e": {"Ti": 0.79, "Al": -0.06}, "charges_of_unlike_sites_e": {"Al1": 0.24, "Al2": -0.15, "Al3": -0.09, "Al4": -0.08}, "mean_basin_volumes_Å3": {"Ti": 12.1, "Al": 16.6}}, "structure": {"cell": {"a": 9.664, "c": 5.226}, "sites": [["Ti", "2a", 0, 0, 0], ["Al", "4f", 0.4035, 0.4035, 0], ["Al", "8i", 0.0737, 0.7327, 0], ["Al", "8i", 0.1303, 0.4583, 0], ["Al", "8j", 0.1745, 0.1745, 0.2498]], "relaxed_in": "r²SCAN", "starting_structure": "a calculated one from the Open Quantum Materials Database"}, "ground_state": {"method": "r²SCAN", "program": "our DFT code", "energy_above_hull_meV_per_atom": 103, "magnetic_order": "none"}, "run_times": {"this_property": ["Our DFT code, r²SCAN single point with Bader charges (30 atoms, 180 k-points): 36 s on 16 vCPUs (Intel Xeon)."]}}